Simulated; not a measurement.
{"material": "amorphous SiO₂/largely crystalline HfO₂ with an oxide layer of 50% Al and 50% Ca, at 3.6×10¹⁴ cations/cm²", "family": "thinner and thicker dipole layers between amorphous silica and largely crystalline hafnia", "design": {"dopant": "Al", "codopant": "Ca", "share": 50, "cations": 4}, "added_cations_1e14_per_cm2": {"Al": 1.81, "Ca": 1.81}, "method": "Learned potentials made this structure. NEP89 quenched the two films, and PET-MAD relaxed them, and then, with every mass set to 25 u, melted the middle of the stack at 5000 K, held it at 3200 K for 4.5 ps, cooled it to 1400 K in 9 ps and then to 100 K, and relaxed it. r²SCAN at 500 eV (PAW, Γ point, dipole correction) then relaxed it for up to 12 steps, towards 0.12 eV/Å. Atoms tagged 0 stayed where the potentials put them, and those tagged 2 moved as one body. The undoped stacks' and crystalline oxides' values were calculated beforehand in the DFT code, with the same PAW files. A threshold shift is the vacuum step of a blank, which is the same stack with a layer of HfO₂, less this stack's. The blank's layer has as many cations as this one. What HSE06 adds to the blank is taken from a blank with eight. No cell was tested for whether bonds still join the silica to the hafnia.", "check_against_measurements": "At this dose the method failed its check. With La, Al and Y, mean shifts from the blank were 0.165 V off, where predicting no shift gives 0.166, though the three came out in the measured order. From the stack with no layer, which wasn't the check's zero, they were 0.05 V off. The measured values were interpolated or scaled from other doses, and the other elements and quantities are unchecked at this one. Measured with Al alone, in other stacks: +40 mV for each 10¹⁴/cm² (Suarez-Segovia et al., IEEE Electron Device Letters), and +0.12 V for 0.56 nm of its oxide (Zheng et al., IEEE Transactions on Electron Devices, 2022). No measured shift was compared for Ca.", "limits": "There is no silicon channel, gate metal or fixed charge, and the layer was put at the interface by hand. The potentials have no explicit long-range electrostatics. PET-MAD's energies favour large dipoles more than r²SCAN's do, so it probably exaggerates differences between layers. The slab's free faces can set its gap. The melt's height is fixed by an assumed volume for each oxide, which the added thickness mostly repeats.", "note": "This is one small glass. Its step scatters from glass to glass by 0.6 to 1.2 V, depending on the layer, so only the mean of many is a prediction. A state's shares are as the DFT code divides it among the atoms, and another division would give other shares.", "zero_of_the_shifts": "The blank only adds HfO₂ to HfO₂, which should shift nothing, yet its vacuum step lies 0.21 ± 0.05 V from that of the stack with no layer, for an unknown cause. So the zero of these shifts is unsure by about that much, and those from the blank were mostly more negative than the measured ones.", "threshold_shift_of_all_cells_V": {"mean": -0.305, "standard_error": 0.076, "cells": 128, "mean_from_the_stack_with_no_layer": -0.091}, "r2SCAN": {"vacuum_step_hafnia_less_silica_eV": -1.174, "slab_gap_eV": 4.456, "highest_filled_state_shares": {"O": 0.95, "Si": 0.0, "Hf": 0.04, "Ca": 0.0, "Al": 0.0}, "lowest_empty_state_shares": {"O": 0.41, "Si": 0.0, "Hf": 0.58, "Ca": 0.0, "Al": 0.0}, "threshold_shift_V": 0.002, "largest_force_left_eV_per_angstrom": 0.082, "dopants": {"Al": {"effective_coordination_number": 3.49, "oxygen_bond_angstrom": 1.725, "share_of_its_oxygens_on_Si": 1.0, "share_of_its_oxygens_on_Hf": 0.0}, "Ca": {"effective_coordination_number": 4.48, "oxygen_bond_angstrom": 2.383, "share_of_its_oxygens_on_Si": 0.56, "share_of_its_oxygens_on_Hf": 0.78}}, "Si_O_Si_bridges": 40, "oxygens_on_one_Si": 16, "O_O_bonds": 0}, "structure_from_the_learned_potentials": {"cell_angstrom": [10.5, 10.5, 28.0], "elements": "O Si O Si O O O Si O O Si Si O O Si Si O Si O Si O O O O O O Si O O Si Si O Si O O O O O O O O O Si O Si Si Si Si O O O O O O O O Si Si O O O O Si Si O O Si O O O O Si O O Hf O Hf O O O O O O O Hf Hf O Hf O O O O O O O O O O O Hf O Hf O O O Hf Hf O Hf O Hf O O O O Hf O O O O O Hf Hf Hf O Hf O Hf O O O O O Hf Hf O Hf Hf Hf O Hf O Hf O O Ca O Al O Ca O O Al", "tags": "100110101110011100010110001110011100100000011001011110001000101100111110121121111111111222122111222222212111222122212121222111112221211222211122111111111", "positions_angstrom": [[6.659, 1.817, 12.414], [8.084, 5.656, 6.754], [2.458, 1.23, 7.95], [2.049, 0.474, 11.995], [4.032, 6.117, 10.099], [4.621, 7.228, 5.659], [2.433, 3.025, 10.018], [8.967, 0.831, 7.338], [6.713, 7.567, 16.951], [5.65, 8.368, 10.692], [2.974, 3.264, 11.517], [7.81, 8.662, 6.956], [7.625, 8.585, 8.589], [8.522, 7.081, 10.68], [3.023, 6.222, 11.398], [6.592, 9.224, 9.711], [8.011, 5.58, 8.383], [2.859, 3.557, 5.921], [8.404, 7.239, 6.427], [8.784, 7.195, 12.302], [5.014, 1.647, 7.397], [7.79, 8.504, 12.588], [9.125, 3.222, 12.707], [6.356, 9.006, 6.324], [0.539, 3.223, 8.119], [4.599, 8.04, 8.123], [6.058, 2.808, 11.316], [9.325, 4.672, 10.561], [4.615, 8.256, 15.234], [5.016, 5.669, 6.073], [3.93, 6.607, 8.549], [7.391, 10.257, 10.695], [1.22, 7.383, 9.349], [2.552, 4.778, 11.96], [9.648, 1.973, 6.39], [4.716, 5.544, 7.651], [1.19, 0.651, 10.628], [10.43, 6.488, 9.107], [6.643, 5.344, 5.989], [5.637, 10.237, 8.912], [2.336, 6.854, 8.307], [2.965, 3.714, 7.533], [6.07, 1.26, 8.544], [6.944, 4.159, 11.359], [3.334, 7.282, 15.45], [10.417, 3.417, 6.6], [4.815, 8.59, 6.593], [8.435, 9.857, 11.842], [9.85, 0.458, 8.633], [9.762, 9.559, 10.987], [7.74, 2.318, 14.946], [2.438, 2.025, 12.466], [1.765, 7.106, 10.855], [3.967, 4.629, 5.326], [7.546, 1.38, 7.897], [0.984, 8.976, 9.198], [6.177, 1.937, 15.27], [3.644, 0.997, 6.808], [3.87, 9.921, 6.378], [9.304, 4.615, 6.369], [4.551, 3.233, 11.653], [1.226, 3.705, 5.618], [9.015, 5.947, 9.619], [8.449, 4.416, 11.91], [8.76, 9.914, 6.551], [3.258, 1.998, 5.562], [0.158, 10.205, 9.808], [3.749, 7.213, 12.456], [6.0, 2.23, 9.806], [8.339, 5.752, 12.869], [1.312, 10.337, 13.277], [2.073, 2.758, 8.485], [9.959, 2.58, 16.922], [3.193, 9.089, 20.852], [8.198, 3.414, 17.105], [6.562, 4.756, 16.798], [1.441, 7.974, 21.137], [1.484, 7.774, 19.075], [8.826, 8.962, 15.284], [4.654, 5.207, 18.286], [8.784, 0.01, 18.338], [8.667, 5.174, 18.09], [1.364, 0.059, 18.599], [3.309, 10.233, 16.912], [3.223, 1.345, 18.496], [3.011, 6.264, 18.677], [5.008, 7.66, 18.979], [10.192, 0.062, 22.24], [8.44, 4.159, 22.666], [4.939, 4.158, 22.674], [4.867, 10.395, 18.836], [8.443, 1.353, 22.615], [1.444, 9.413, 22.664], [3.152, 7.611, 17.129], [5.131, 3.102, 14.852], [1.377, 5.3, 18.239], [10.191, 9.089, 20.851], [8.44, 9.411, 22.666], [4.941, 6.602, 22.617], [3.193, 5.309, 22.242], [10.188, 1.312, 20.656], [3.193, 0.058, 22.243], [1.438, 6.603, 22.609], [6.427, 2.154, 16.926], [1.437, 1.354, 22.613], [8.434, 8.853, 17.258], [10.246, 6.394, 18.569], [10.302, 7.83, 17.168], [6.692, 0.06, 22.242], [3.194, 3.839, 20.851], [8.44, 2.723, 21.14], [8.253, 2.506, 18.924], [6.687, 3.84, 20.853], [3.193, 1.312, 20.66], [4.942, 9.41, 22.67], [10.319, 1.419, 18.491], [6.686, 6.563, 20.66], [3.408, 10.114, 11.719], [6.689, 9.091, 20.85], [1.511, 2.486, 19.068], [10.191, 6.561, 20.656], [8.44, 7.974, 21.14], [6.69, 5.308, 22.244], [1.55, 9.089, 17.309], [3.381, 2.569, 16.858], [0.233, 9.014, 14.387], [8.381, 7.605, 18.981], [4.953, 8.952, 17.392], [1.444, 4.161, 22.666], [3.192, 6.562, 20.659], [4.945, 1.353, 22.619], [4.974, 2.374, 19.074], [8.443, 6.6, 22.61], [4.578, 4.177, 16.456], [6.651, 6.194, 18.351], [10.192, 3.837, 20.851], [4.941, 7.972, 21.141], [1.443, 2.723, 21.139], [10.192, 5.309, 22.239], [1.885, 7.902, 15.007], [6.56, 0.991, 18.598], [6.656, 10.005, 17.075], [4.94, 2.722, 21.143], [6.69, 1.314, 20.659], [0.644, 10.197, 15.978], [6.679, 9.116, 14.587], [5.525, 0.549, 14.834], [4.239, 8.637, 11.604], [3.618, 5.682, 15.506], [3.214, 1.106, 15.035], [8.782, 0.31, 13.077], [10.157, 7.664, 12.976], [8.173, 1.931, 13.285]]}, "structure_after_r2SCAN": {"cell_angstrom": [10.5, 10.5, 28.0], "elements": "O Si O Si O O O Si O O Si Si O O Si Si O Si O Si O O O O O O Si O O Si Si O Si O O O O O O O O O Si O Si Si Si Si O O O O O O O O Si Si O O O O Si Si O O Si O O O O Si O O Hf O Hf O O O O O O O Hf Hf O Hf O O O O O O O O O O O Hf O Hf O O O Hf Hf O Hf O Hf O O O O Hf O O O O O Hf Hf Hf O Hf O Hf O O O O O Hf Hf O Hf Hf Hf O Hf O Hf O O Ca O Al O Ca O O Al", "tags": "100110101110011100010110001110011100100000011001011110001000101100111110121121111111111222122111222222212111222122212121222111112221211222211122111111111", "positions_angstrom": [[6.652, 1.758, 12.406], [8.084, 5.656, 6.754], [2.458, 1.23, 7.95], [2.018, 0.466, 12.027], [4.023, 6.092, 10.089], [4.621, 7.228, 5.659], [2.44, 3.006, 10.017], [8.967, 0.831, 7.338], [6.652, 7.451, 16.999], [5.609, 8.342, 10.662], [2.977, 3.248, 11.52], [7.81, 8.662, 6.956], [7.625, 8.585, 8.589], [8.519, 7.001, 10.708], [3.022, 6.207, 11.393], [6.574, 9.207, 9.708], [8.011, 5.58, 8.383], [2.859, 3.557, 5.921], [8.404, 7.239, 6.427], [8.796, 7.11, 12.324], [5.014, 1.647, 7.397], [7.763, 8.397, 12.601], [9.155, 3.076, 12.629], [6.356, 9.006, 6.324], [0.539, 3.223, 8.119], [4.599, 8.04, 8.123], [6.062, 2.778, 11.328], [9.344, 4.601, 10.518], [4.54, 8.188, 15.292], [5.016, 5.669, 6.073], [3.93, 6.607, 8.549], [7.359, 10.199, 10.74], [1.22, 7.383, 9.348], [2.556, 4.763, 11.959], [9.648, 1.973, 6.39], [4.716, 5.544, 7.651], [1.133, 0.629, 10.674], [10.43, 6.488, 9.107], [6.643, 5.344, 5.989], [5.637, 10.237, 8.912], [2.336, 6.854, 8.307], [2.965, 3.714, 7.533], [6.07, 1.26, 8.544], [6.968, 4.118, 11.39], [3.255, 7.218, 15.498], [10.417, 3.417, 6.6], [4.815, 8.59, 6.593], [8.412, 9.755, 11.86], [9.85, 0.458, 8.633], [9.722, 9.494, 10.962], [7.722, 2.241, 14.93], [2.422, 2.017, 12.464], [1.762, 7.09, 10.852], [3.967, 4.629, 5.326], [7.546, 1.38, 7.897], [0.984, 8.976, 9.198], [6.173, 1.856, 15.292], [3.644, 0.997, 6.808], [3.87, 9.921, 6.378], [9.304, 4.615, 6.369], [4.555, 3.208, 11.663], [1.226, 3.705, 5.618], [9.028, 5.906, 9.618], [8.501, 4.317, 11.885], [8.76, 9.914, 6.551], [3.258, 1.998, 5.562], [0.131, 10.184, 9.818], [3.746, 7.208, 12.441], [6.004, 2.224, 9.81], [8.463, 5.633, 12.88], [1.307, 10.34, 13.336], [2.073, 2.758, 8.485], [9.89, 2.474, 16.984], [3.128, 8.959, 20.906], [8.154, 3.325, 17.179], [6.493, 4.644, 16.863], [1.376, 7.845, 21.192], [1.421, 7.668, 19.126], [8.757, 8.867, 15.327], [4.565, 5.1, 18.306], [8.719, -0.103, 18.392], [8.596, 5.077, 18.163], [1.293, -0.056, 18.65], [3.244, 10.139, 16.969], [3.163, 1.245, 18.536], [2.937, 6.161, 18.728], [4.937, 7.539, 19.03], [10.126, -0.068, 22.295], [8.375, 4.029, 22.721], [4.874, 4.029, 22.728], [4.807, 10.283, 18.888], [8.378, 1.224, 22.67], [1.378, 9.283, 22.718], [3.08, 7.51, 17.175], [5.118, 3.019, 14.902], [1.304, 5.204, 18.291], [10.125, 8.959, 20.905], [8.374, 9.281, 22.721], [4.875, 6.472, 22.671], [3.127, 5.179, 22.297], [10.123, 1.182, 20.71], [3.128, -0.072, 22.297], [1.373, 6.473, 22.664], [6.43, 2.029, 16.95], [1.372, 1.225, 22.667], [8.365, 8.748, 17.307], [10.18, 6.295, 18.624], [10.234, 7.734, 17.228], [6.626, -0.07, 22.297], [3.128, 3.709, 20.906], [8.374, 2.594, 21.195], [8.193, 2.398, 18.987], [6.622, 3.71, 20.907], [3.128, 1.182, 20.715], [4.876, 9.28, 22.724], [10.253, 1.304, 18.546], [6.62, 6.433, 20.715], [3.375, 10.102, 11.738], [6.623, 8.961, 20.905], [1.452, 2.37, 19.112], [10.125, 6.432, 20.71], [8.374, 7.845, 21.194], [6.624, 5.178, 22.299], [1.478, 8.99, 17.354], [3.347, 2.464, 16.89], [0.162, 9.018, 14.419], [8.31, 7.501, 19.035], [4.888, 8.848, 17.457], [1.378, 4.031, 22.72], [3.127, 6.432, 20.713], [4.879, 1.223, 22.673], [4.923, 2.263, 19.11], [8.377, 6.47, 22.665], [4.508, 4.099, 16.478], [6.586, 6.085, 18.4], [10.127, 3.707, 20.906], [4.876, 7.842, 21.196], [1.377, 2.594, 21.193], [10.127, 5.179, 22.294], [1.817, 7.877, 15.06], [6.503, 0.887, 18.643], [6.588, 9.894, 17.127], [4.875, 2.592, 21.197], [6.624, 1.184, 20.713], [0.549, 10.122, 16.049], [6.612, 8.99, 14.624], [5.515, 0.468, 14.852], [4.209, 8.631, 11.578], [3.545, 5.616, 15.524], [3.21, 0.989, 15.076], [8.778, 0.2, 13.105], [10.148, 7.657, 12.987], [8.168, 1.839, 13.277]]}, "run_times": ["melt and quench of 2 cells with the learned potential PET-MAD, 64 runs (153 atoms): 3,004 to 7,152 s each on 4 vCPUs (AMD EPYC).", "r²SCAN relaxation, 128 runs (153 atoms): 80 to 699 s each on 16 vCPUs (AMD EPYC, Intel Xeon).", "HSE06 single point, 4 runs (153 atoms): 375 to 753 s each on 16 vCPUs (AMD EPYC, Intel Xeon)."]}